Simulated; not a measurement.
{"formula": "Pd3Au", "space_group": "Pm-3m", "property": "plasma frequency and Fermi velocity", "method": {"name": "r²SCAN", "program": "The DFT code and BoltzTraP2 26.3.1", "known_error": "In our tests on 28 metals, its plasma frequencies missed the measured ones by 13% in the median and were mostly too high, most of all in the magnets Fe and FeSn, at 1.7 and 2.6 times the measured."}, "notes": ["BoltzTraP2 interpolated the bands from 1938 irreducible k-points. The sums over the Fermi surface are at 300 K, without spin–orbit coupling. The plasma frequency is Drude's, unscreened. All electrons are taken to have one mean free path λ, which isn't calculated. Correlations that make electrons heavier are left out.", "These are the figures of the magnetic order that is given, and can change much with that order."], "caution": "The crystal's structure or ground state is in some doubt; see the notes after the results.", "values": {"plasma_frequency_eV": 6.16, "rms_fermi_velocity_1e5_m_per_s": 4.82, "resistivity_times_mean_free_path_1e-16_ohm_m2": 7.98, "spin_polarisation_of_current_percent": 4}, "structure": {"cell": {"a": 3.964}, "sites": [["Pd", "3c", 0, 0.5, 0.5], ["Au", "1a", 0, 0, 0]], "relaxed_in": "r²SCAN", "starting_structure": "a calculated one from the Materials Project"}, "ground_state": {"method": "r²SCAN", "program": "dft", "energy_above_hull_meV_per_atom": 0, "magnetic_order": "ferromagnetic", "kind_of_order_is_decided_in_this_method": false}, "notes_on_the_results": {"notes": ["The mean plasma frequency is 4.43 eV for the majority spin and 4.28 eV for the minority spin, which add in squares. In these sums the two spins have 0.34 and 0.63 states per eV and atom, with root-mean-square velocities of 5.84 and 4.16 × 10⁵ m/s. With one relaxation time, the current's spin polarisation is 4%, in favour of the majority spin.", "The remaining notes are on the crystal's structure and ground state.", "The magnetic order is undecided, since the lowest states are too close to rank with confidence. DFT often gives a metal weak moments that the real one lacks, so this one's may not be real.", "The moments vanish in a run with spin–orbit coupling, so the magnetic order that is given may exist only without it."]}, "run_times": {"this_property": ["r²SCAN single point with band energies, 10 runs (4 atoms, 3,456 k-points, spin-polarised): from 12 s (bands at 60 k-points) to 56 s (bands at 646 k-points) on 4 vCPUs, summing to 5.4 min.", "r²SCAN single point with band energies (4 atoms, 3,456 k-points, bands at 320 k-points, spin-polarised): 8 s on 16 vCPUs (AMD EPYC).", "BoltzTraP2, band interpolation and Boltzmann transport, 5 runs (4 atoms, 20 bands): from 38 s (330 irreducible k-points) to 2.0 min (1,938 irreducible k-points) on 4 vCPUs (AMD EPYC), summing to 4.7 min.", "Together these used 42 vCPU-minutes."]}}